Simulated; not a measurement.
{"formula": "Tb3ONSe2", "space_group": "C2/m", "property": "point defect", "of": {"defect": "O on Se's site", "site": ["Se", "4i", 0.2141, 0, 0.1497]}, "method": {"name": "HSE06 supercell at one k-point, with the atoms held where r²SCAN left them after a search in PBEsol, and corrected for its size", "program": "VASP 6.6.1, with our DFT code for the band gap and the permittivities, and pydefect 0.10.1 for the correction", "known_error": "This sort of defect wasn't checked systematically, but donors' levels deeper than 0.1 eV were 0.3 eV from measured ones on average, and anion vacancies' 0.5 eV; it binds localised holes less deeply than our study in r²SCAN, by up to 2 eV in the widest gaps."}, "notes": ["A real Tb ion may take a hole itself, and turn tetravalent, so a state or level that has holes on other atoms may not be real.", "An electron that might trap itself beside it wasn't sought. Only the nearest neighbours are listed, so longer bonds may be left out.", "The remaining notes are on the crystal's structure and ground state.", "Tb is calculated as trivalent, with its 4f electrons held in the core, so their moment and levels are left out. Its PAW file is pslibrary's, regenerated with an added f projector that was set by agreement with VASP.", "Tb's filled 4f level can really lie above the anions' bands, and narrow the gap greatly.", "The gap in r²SCAN is usually too narrow, unless a real 4f level lies inside it."], "caution": "Some of these results are doubtful; see the notes after them.", "values": {"host_band_gap_eV": 2.94, "stable_charges": null, "transition_levels": [{"charges": "+1/0", "above_valence_band_eV": null, "below_conduction_band_eV": null}]}, "structure": {"cell": {"a": 15.548, "b": 3.914, "c": 9.753, "beta": 98.17}, "sites": [["Tb", "4i", 0.0476, 0, 0.2586], ["Tb", "4i", 0.1943, 0, 0.675], ["Tb", "4i", 0.3926, 0, 0.0555], ["O", "4i", 0.4627, 0, 0.8623], ["N", "4i", 0.0952, 0, 0.811], ["Se", "4i", 0.2141, 0, 0.1497], ["Se", "4i", 0.3702, 0, 0.5289]], "relaxed_in": "r²SCAN", "starting_structure": "a calculated one from the Materials Project"}, "ground_state": {"method": "r²SCAN", "program": "our DFT code", "energy_above_hull_meV_per_atom": 2, "magnetic_order_without_4f_moments": "none"}, "notes_on_the_results": {"notes": ["Charges from +2 to −2 were calculated, in a supercell of 56 atoms whose images lie 9.7 Å apart. There, at one mean-value k-point, away from Γ, VASP relaxed 17 defect structures with PBEsol, and then, with r²SCAN, the best at each charge that the defect held. A relaxation stops, often at its first step in the second functional, once it is predicted to gain under 4 meV more in the first or 8 meV in the second, and that gain is counted. One that runs out of steps may have up to 50 meV left. The size correction (after Kumagai and Oba) uses a static permittivity of 13.0 to 16.6 by axis. Of two sites it is on the one that is lowest at a charge of 0, by 0.51 eV in PBEsol. Its other charges were started only there, and on another site its levels may differ.", "VASP then ran HSE06 on two of the defect's structures and on the perfect cell, with the atoms held. Those are the states that were stable in r²SCAN or might become so, and the hybrid hasn't tested any other charge. The valence-band top is the perfect cell's highest level, moved by r²SCAN's step from its k-point to the true top, and the gap of 2.9 eV is HSE06's by our DFT code. The 4f electrons of Tb are held in the core, so any band edge, level or trapping that they would bring is left out.", "A carrier is widely spread in the hybrid. In so small a cell its exchange with itself and the size correction then make its level too deep, so that isn't settled.", "As the Fermi level rises through the gap, the defect's charge seems to go from +1 to 0. (+1/0) isn't settled, and came out 0.01 eV above the valence-band top and 2.92 eV below the conduction-band bottom. No negative state was found to be stable in the gap.", "Counting from the valence-band top, the study from r²SCAN's energies, in the same gap, has (+1/0) at 0.07 eV. That study's energy at a charge of +1 isn't plain r²SCAN's, whose self-interaction tends to spread a carrier. The trapped hole's energy is taken from its orbital, as calculated in the same structure without that carrier.", "At a charge of 0, it has 4 Tb at 2.20 to 3.23 Å and 2 O at 3.45 to 3.48 Å, where Se had 6 Tb at 2.84 to 3.10 Å and 2 O at 3.36 Å (of which 2 Tb are now 3.70 Å away), and lies 0.7 Å off the site. At a charge of +1, with one unpaired electron and 59% of the atoms' spin on one N, it has 4 Tb at 2.16 to 3.16 Å and 2 O at 3.49 to 3.52 Å, where Se had 6 Tb at 2.84 to 3.10 Å and 2 O at 3.36 Å (of which 2 Tb are now 3.70 Å away), and lies 0.7 Å off the site.", "At a charge of +1 a carrier has a wide orbital, which in so small a cell gains up to 0.11 eV too much by exchange with itself, so it may be bound that much less.", "HSE06 often makes so wide a gap too narrow, by a few tenths of an eV or, in the widest, by over 2 eV, so levels may lie further from one edge or both than is given, and one just inside the true gap may be missed."]}, "run_times": {"this_property": ["Our DFT code, r²SCAN single point (14 atoms, 36 k-points): 11 s on 4 vCPUs (AMD EPYC).", "Our DFT code, HSE06 single point with band energies (14 atoms, 36 k-points, bands at 2 k-points): 2.6 min on 16 vCPUs (AMD EPYC).", "Our DFT code, r²SCAN single point with band energies (14 atoms, 81 k-points, bands at 4 k-points): 24 s on 4 vCPUs (AMD EPYC).", "Our DFT code, r²SCAN DFPT Γ-point phonons, permittivity and Born charges with their ground state (14 atoms, 60 k-points, 768-point k-mesh for the field's response in a reduced basis): 24 min on 16 vCPUs (AMD EPYC).", "pydefect, finite-size charge corrections, 19 runs: 2 to 4 s each on 4 vCPUs, summing to 50 s.", "Its runs, timed or not, include those on the perfect crystal, and the semilocal search for the defect's structures."]}}